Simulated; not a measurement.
{"material": "amorphous Zr₃₈Hf₃₇Ti₂₅ oxide", "family": "amorphous high-κ oxides", "design": {"base": "Ti", "second": "Hf", "second_percent": 37, "third": "Zr", "third_percent": 38, "fourth": null, "fourth_percent": 0, "nitrogen": 0}, "nominal_atomic_percent": {"Hf": 12.33, "O": 66.67, "Ti": 8.33, "Zr": 12.67}, "method": "One cell of this glass, which learned potentials quenched from the melt and DFT then relaxed. One cell's values scatter about the glass's. Springs kept the hot anions from pairing. So fast a quench leaves more disorder than a real glass has, and the composition may really crystallise or unmix. VASP then calculated the cells in r²SCAN+rVV10 at one k-point, without spin. A cell counts as relaxed if no force is over 0.15 eV/Å. A learned potential proposes how the ions follow a strain or a field, and directions in which it slides are pinned. That can leave one cell's modulus a fifth too high. The moduli are Voigt's averages, an upper bound. Neighbours are counted within 1.32 times the cation's usual distance to its three nearest anions, and their means are over the cations. The mean bond length averages each kind of bond's median. The formation energy is from the elements' crystals and molecules, whose runs had their own cutoff and k-meshes, with no correction. The electrons' responses are plain r²SCAN's. The spectrum is of independent electrons on a finer mesh, with the empty bands raised by HSE06's shift. Tauc's line is fitted where α is 30,000 to 200,000 per cm, and no gap is given where it ends well below the cells' lowest transitions. The index is at 633 nm, from ε∞ in a finite field, with that spectrum's dispersion.", "check_against_measurements": {"summary": "Against measurements on dense films and bulk glasses of oxides and oxynitrides, this method's mean error, and its root-mean-square error in a change, were: density 1% low and 5% (45 cases); Young's modulus 18% low and 21% (29 cases); index 1% high and 3% (34 cases); dielectric constant κ 3% low and 37% (76 cases); Tauc gap 13% low and 23% (31 cases, and 1 with no value). Over amorphous materials of all sorts, they were 1% high and 2% for 50 bond lengths, and 1% high and 13% for 53 coordination numbers. No formation energy or thermal conductivity was compared.", "properties": {"density": {"bar": "met", "least_change_taken_as_resolved": "12%"}, "Young's modulus": {"bar": "missed, with an error in a change of 21% (23% among films), against a bar of 11% and 64% for predicting no change", "least_change_taken_as_resolved": "26%"}, "refractive index": {"bar": "missed, with an error in a change of 4.1% among films, against a bar of 3.5% and 19% for predicting no change", "least_change_taken_as_resolved": "7%"}, "dielectric constant κ": {"bar": "missed, with an error in a change of 37% (45% among films), against a bar of 15% and 90% for predicting no change", "least_change_taken_as_resolved": "57%"}, "Tauc gap": {"bar": "missed, with an error in a change of 23%, against a bar of 9% and 39% for predicting no change", "least_change_taken_as_resolved": "26%"}, "mean bond length": {"bar": "missed, with an error in a change of 2.7% among films, against a bar of 2% and 22% for predicting no change", "least_change_taken_as_resolved": "4%"}, "mean coordination number": {"bar": "missed, with an error in a change of 13% (15% among films), against a bar of 10% and 69% for predicting no change", "least_change_taken_as_resolved": "17%"}}}, "known_limit": "In the comparison with measurements, five of nine films with much La or Zr had a calculated κ of 1.6 to 1.8 times the measured one, though two of LaLuO₃ had a third too little. So a rise in κ that comes from adding either may not be real.", "atoms_in_the_cell": {"Hf": 12, "O": 66, "Ti": 9, "Zr": 12}, "density_g_per_cm3": 6.555, "youngs_modulus_gpa": 126.4, "mean_coordination": 6.091, "mean_bond_length_angstrom": 2.067, "formation_energy_ev_per_atom": -3.578, "static_dielectric_constant": 21.664, "refractive_index": 2.213, "tauc_gap_ev": 4.411, "bulk_modulus_gpa": 129.07, "shear_modulus_gpa": 47.278, "electronic_dielectric_constant": 4.706, "hse06_gap_between_levels_at_gamma_ev": 4.218, "failures": [], "structure_from_the_learned_potential": {"cubic_cell_side_angstrom": 10.636, "positions_angstrom": {"Hf": [[4.023, 7.498, 10.222], [2.392, 5.293, 8.81], [0.102, 0.566, 6.737], [2.21, 8.198, 7.069], [1.197, 6.84, 3.772], [0.543, 7.441, 0.005], [7.553, 0.973, 5.489], [5.112, 2.509, 8.164], [8.295, 2.327, 2.086], [10.123, 10.298, 1.836], [2.367, 3.271, 6.302], [6.758, 6.435, 4.503]], "O": [[3.02, 1.139, 4.135], [3.978, 9.257, 6.273], [6.332, 8.434, 3.851], [1.002, 6.963, 8.66], [10.127, 1.525, 2.831], [6.033, 6.179, 6.39], [3.773, 8.994, 8.876], [7.979, 2.311, 4.049], [5.774, 7.212, 8.947], [10.26, 9.176, 0.215], [4.403, 5.451, 9.773], [8.32, 9.9, 2.841], [0.29, 6.283, 1.795], [4.596, 5.014, 1.542], [1.463, 9.972, 7.797], [6.322, 0.887, 8.951], [6.666, 9.883, 6.363], [1.465, 10.59, 2.248], [8.975, 10.009, 5.445], [0.957, 3.032, 4.817], [0.331, 7.887, 6.339], [10.6, 5.636, 4.849], [8.697, 7.325, 8.001], [6.914, 6.172, 0.494], [7.405, 3.789, 0.996], [2.645, 8.199, 2.874], [6.458, 0.994, 1.59], [3.898, 0.887, 8.578], [5.876, 0.852, 4.458], [9.263, 2.114, 6.275], [9.253, 10.26, 7.954], [10.248, 3.944, 0.604], [1.908, 3.772, 10.019], [3.507, 6.726, 7.805], [7.488, 9.214, 0.366], [8.922, 0.927, 0.713], [1.839, 2.793, 2.209], [6.29, 4.685, 3.728], [9.848, 4.482, 8.39], [4.941, 8.415, 1.004], [4.448, 9.984, 2.919], [4.073, 1.974, 6.426], [5.035, 2.876, 10.376], [2.522, 7.453, 5.212], [9.338, 6.604, 10.467], [8.576, 4.772, 6.079], [8.282, 6.852, 3.013], [4.727, 6.565, 4.061], [3.755, 3.848, 4.837], [10.497, 8.536, 3.3], [6.438, 4.297, 8.544], [8.841, 2.111, 9.011], [7.103, 9.206, 8.573], [1.42, 4.917, 7.035], [2.278, 8.858, 0.172], [0.824, 1.085, 10.136], [0.802, 0.382, 4.994], [3.631, 0.501, 0.646], [2.315, 6.289, 0.104], [3.822, 4.118, 7.74], [1.137, 2.134, 7.56], [6.682, 2.275, 6.825], [2.406, 5.401, 3.059], [8.31, 7.553, 5.538], [4.664, 2.74, 2.704], [9.233, 4.104, 2.865]], "Ti": [[2.974, 9.642, 1.814], [5.745, 4.657, 0.269], [4.832, 1.787, 1.193], [4.485, 1.982, 4.539], [4.462, 4.806, 3.412], [1.309, 1.551, 3.513], [8.237, 8.928, 6.964], [5.215, 5.776, 7.877], [8.852, 8.53, 4.003]], "Zr": [[10.166, 6.164, 6.905], [8.739, 5.496, 1.459], [6.35, 9.561, 2.083], [8.09, 0.216, 9.589], [0.07, 2.865, 9.592], [8.19, 3.528, 7.679], [1.548, 4.521, 1.377], [7.627, 7.566, 9.782], [2.364, 0.038, 9.535], [9.652, 3.646, 4.735], [5.218, 9.985, 7.85], [4.163, 8.489, 4.368]]}}, "structure_relaxed_by_dft": {"cubic_cell_side_angstrom": 10.616, "positions_angstrom": {"Hf": [[3.96, 7.509, 10.262], [2.405, 5.29, 8.79], [0.128, 0.607, 6.69], [2.184, 8.207, 7.097], [1.204, 6.827, 3.729], [0.53, 7.438, 0.012], [7.53, 0.946, 5.522], [5.078, 2.403, 8.153], [8.248, 2.32, 2.099], [10.104, 10.297, 1.817], [2.37, 3.309, 6.285], [6.764, 6.426, 4.501]], "O": [[3.041, 1.137, 4.082], [4.055, 9.164, 6.329], [6.319, 8.406, 3.851], [1.033, 6.979, 8.662], [10.104, 1.531, 2.835], [6.08, 6.143, 6.403], [3.557, 8.893, 8.84], [7.955, 2.277, 4.064], [5.654, 7.455, 8.863], [10.176, 9.169, 0.174], [4.426, 5.525, 9.734], [8.308, 9.902, 2.834], [0.288, 6.276, 1.793], [4.563, 4.972, 1.501], [1.472, 10.018, 7.744], [6.342, 0.799, 8.926], [6.712, 9.816, 6.413], [1.455, 10.569, 2.232], [8.991, 10.002, 5.409], [0.97, 3.032, 4.798], [0.245, 7.945, 6.404], [10.599, 5.633, 4.826], [8.666, 7.246, 7.972], [6.851, 6.167, 0.449], [7.374, 3.789, 0.986], [2.661, 8.158, 2.864], [6.42, 1.019, 1.6], [3.957, 0.74, 8.558], [5.863, 0.808, 4.475], [9.238, 2.118, 6.273], [9.319, 10.283, 7.908], [10.242, 3.954, 0.584], [1.909, 3.759, 9.98], [3.499, 6.655, 7.667], [7.424, 9.186, 0.393], [8.899, 0.953, 0.725], [1.874, 2.769, 2.178], [6.307, 4.705, 3.663], [9.818, 4.484, 8.347], [4.875, 8.483, 1.019], [4.435, 9.96, 2.958], [3.995, 1.967, 6.427], [4.997, 2.851, 10.341], [2.448, 7.512, 5.211], [9.311, 6.592, 10.455], [8.539, 4.766, 6.027], [8.265, 6.849, 2.988], [4.711, 6.533, 4.112], [3.776, 3.854, 4.837], [10.49, 8.534, 3.255], [6.407, 4.312, 8.58], [8.794, 2.14, 8.987], [7.293, 9.181, 8.573], [1.418, 4.947, 7.02], [2.219, 8.836, 0.224], [0.786, 1.071, 10.095], [0.838, 0.366, 4.947], [3.611, 0.507, 0.656], [2.3, 6.258, 0.112], [3.825, 4.083, 7.766], [1.135, 2.185, 7.541], [6.641, 2.285, 6.817], [2.416, 5.385, 3.045], [8.32, 7.531, 5.506], [4.677, 2.749, 2.741], [9.204, 4.083, 2.848]], "Ti": [[2.983, 9.624, 1.844], [5.739, 4.633, 0.226], [4.789, 1.803, 1.209], [4.486, 1.966, 4.56], [4.459, 4.796, 3.385], [1.317, 1.537, 3.492], [8.353, 8.888, 6.956], [5.177, 5.802, 7.853], [8.858, 8.535, 3.989]], "Zr": [[10.147, 6.142, 6.864], [8.707, 5.483, 1.465], [6.335, 9.577, 2.115], [8.151, 0.228, 9.567], [0.064, 2.865, 9.542], [8.131, 3.566, 7.659], [1.556, 4.501, 1.355], [7.624, 7.555, 9.778], [2.352, 0.016, 9.516], [9.632, 3.614, 4.715], [5.297, 9.709, 7.96], [4.156, 8.468, 4.406]]}}, "run_times": ["melt and quench on the learned potential PET-MAD-S 1.6 (with VASP's single points, to correct its pressure), 6 runs (99 to 102 atoms): 7,710 to 10,504 s each on 4 vCPUs (AMD EPYC).", "r²SCAN+rVV10 relaxation in VASP, 6 runs (99 to 102 atoms): 421 to 2,692 s each on 16 vCPUs (AMD EPYC, Intel Xeon).", "r²SCAN response to a field in VASP, 4 runs (99 to 102 atoms): 1,242 to 2,756 s each on 16 vCPUs (AMD EPYC, Intel Xeon).", "r²SCAN+rVV10 force constants in VASP, 4 runs (99 to 102 atoms): 619 to 1,038 s each on 16 vCPUs (AMD EPYC, Intel Xeon).", "r²SCAN+rVV10 elastic constants in VASP, 6 runs (99 to 102 atoms): 1,069 to 2,001 s each on 16 vCPUs (AMD EPYC, Intel Xeon).", "HSE06 levels in VASP, 4 runs (99 to 102 atoms): 173 to 377 s each on 16 vCPUs (AMD EPYC, Intel Xeon).", "r²SCAN optical spectrum in VASP, 4 runs (99 to 102 atoms): 837 to 1,897 s each on 16 vCPUs (AMD EPYC, Intel Xeon)."]}